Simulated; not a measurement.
{"formula": "Ba4Lu6O13", "space_group": "Iba2", "property": "effective masses", "method": {"name": "r²SCAN without spin–orbit coupling or phonons, as the bare bands' conductivity masses, averaged over each edge's carriers at 300 K", "program": "The DFT code and BoltzTraP2 26.3.1", "known_error": "In our tests against HSE06 with spin–orbit coupling, r²SCAN's mean masses were 8% off for the electrons of 12 semiconductors and 13% off for the holes of nine, which were mostly too light."}, "notes": ["A carrier's mass is the harmonic mean over directions.", "The distance to the next band is the least at one k-point, among the states within 0.1 eV of the edge.", "r²SCAN puts lutetium's filled 4f level too high, so it may form the valence top here or mix into it, where a real crystal's doesn't.", "Values are capped at 50 mₑ. A heavier mass is only rough, and the interpolation's noise can make it far too light.", "Coordinates of k are in the reciprocal axes of the conventional cell.", "The remaining notes are on the crystal's structure and ground state.", "The gap in r²SCAN is typically 20 to 30% too narrow, by our tests."], "structure": {"cell": {"a": 12.184, "b": 20.907, "c": 5.982}, "sites": [["Ba", "8c", 0.1202, 0.3337, 0], ["Ba", "8c", 0.1423, 0.1584, 0.0056], ["Lu", "8c", 0.1036, 0.4502, 0.5117], ["Lu", "8c", 0.1233, 0.2419, 0.5012], ["Lu", "8c", 0.129, 0.0351, 0.5758], ["O", "4a", 0, 0, 0.3146], ["O", "8c", 0.0037, 0.2351, 0.7591], ["O", "8c", 0.0671, 0.4507, 0.8644], ["O", "8c", 0.1162, 0.3512, 0.4814], ["O", "8c", 0.1442, 0.1307, 0.5038], ["O", "8c", 0.2267, 0.0315, 0.8869], ["O", "8c", 0.2495, 0.2534, 0.7513]], "relaxed_in": "r²SCAN", "starting_structure": "a calculated one from the Materials Project"}, "values": {"electron_mass_mₑ": 0.52, "electron_masses_by_direction_mₑ": {"along c": 0.45, "along a": 0.5, "along b": 0.64}, "electron_density_of_states_mass_mₑ": 0.51, "effective_density_of_conduction_states_at_300_K_per_cm3": 9e+18, "conduction_bottom_at": "Γ", "distance_to_the_next_conduction_band_eV": 0.92, "hole_mass_mₑ": 1.2, "hole_masses_by_direction_mₑ": {"along c": 0.71, "along a": 0.96, "along b": "over 50"}, "hole_density_of_states_mass_mₑ": 2.2, "effective_density_of_valence_states_at_300_K_per_cm3": 8.3e+19, "valence_top_at": "zone-boundary point k = (0, 1, 0)", "distance_to_the_next_valence_band_eV": 0.06}, "ground_state": {"method": "r²SCAN", "program": "dft", "energy_above_hull_meV_per_atom": 64, "magnetic_order": "none"}, "notes_on_the_results": {"notes": ["The valence band comes within 0.02 eV of its top at Γ too.", "Holes, whose edge lies at the zone-boundary point k = (0, 1, 0): 0.71 mₑ along c, 0.96 along a and over 700 along b, with a harmonic mean of 1.22. Their band comes within 0.02 eV of that edge at Γ, where the gap counts as direct. Their density-of-states mass, with all bands and valleys, is 2.22 mₑ. At the edge's own wavevector, the next band lies 0.09 eV lower. Among the states within 0.1 eV of the edge, that vertical distance falls to about 0.06 eV.", "The remaining notes are on the crystal's structure and ground state.", "The crystal's relaxation began in space group P1 with 46 atoms in the primitive cell, and ended within 0.03 Å of the higher symmetry of space group Iba2."]}, "run_times": {"this_property": ["r²SCAN single point with band energies, 8 runs (46 atoms, 16 k-points): from 70 s (bands at 46 k-points) to 5.2 min (bands at 263 k-points) on 16 vCPUs (AMD EPYC), summing to 27 min.", "BoltzTraP2, band interpolation and Boltzmann transport (46 atoms, 4 bands, 567 irreducible k-points): 4 s on 4 vCPUs (AMD EPYC).", "Together these used 7.3 vCPU-hours."]}}